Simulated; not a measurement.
{"formula": "AgSeCl5", "space_group": "C2/c", "property": "orbital make-up of the electronic states", "method": {"name": "r²SCAN+rVV10, with Löwdin's projections of the states", "program": "our DFT code", "known_error": "In our tests on 61 crystals, our DFT code and VASP agreed within 0.05 eV on a centre and 1 point on a share nine times in ten, but another choice of orbitals often changes a share by 10 to 60% of itself, and typically moves a centre by 0.1 eV, or by 0.3 for an early metal's d and 0.7 for a metal's p."}, "notes": ["Our DFT code projects the states on free atoms' orbitals, made orthogonal by Löwdin's method, and our own script averages over energy, so counts and shares are approximate.", "A shell's centre is the mean energy of the middle 80% of its filled states, over all its element's atoms, and its marks are the means around their 10% and 90% points. Its count includes its share of the bonds, so a formally empty shell has one too.", "Energies are from the valence-band top, and states are counted down to −12 eV, or −17 for Se 4p and Cl 3p. A shell may have gaps between its marks, so its centre is a mean and needn't be a level. Weight in a distant band can pull a mark far out, and the centre too.", "The shares of the highest filled and the lowest empty state are means over any states that are degenerate with them. Those within 0.3 eV can differ, since a flatter band nearby can outweigh that state.", "The rest of the states lies in shells that aren't named, such as most elements' outer s, or in no orbital, as between the atoms. Most metals' empty p shells aren't projected on, so their neighbours' counts and shares take in part of that weight.", "These states are calculated without spin–orbit coupling, which would split Se 4p.", "The remaining notes are on the crystal's structure and ground state.", "r²SCAN+rVV10 puts Cu's and Ag's filled d levels too high, so such a compound's gap is typically 1 to 2 eV too narrow, and can close."], "caution": "The crystal's structure or ground state is in some doubt; see the notes after the results.", "values": {"filled_shells": {"Ag 4d": {"electrons_per_atom": 9.8, "centre_eV": -2.25, "lower_mark_eV": -3.8, "upper_mark_eV": -0.8}, "Se 4p": {"electrons_per_atom": 3.0, "centre_eV": null, "lower_mark_eV": null, "upper_mark_eV": -4.8}, "Cl 3p": {"electrons_per_atom": 5.3, "centre_eV": -2.88, "lower_mark_eV": -5.7, "upper_mark_eV": -1.3}}, "shares_within_0.3_eV_of_the_valence_band_top_percent": {"Ag 4d": 47, "Cl 3p": 41, "Se 4p": 1, "the rest": 11}, "shares_within_0.3_eV_of_the_conduction_band_bottom_percent": {"Cl 3p": 46, "Se 4p": 45, "Ag 4d": 1, "the rest": 8}, "shares_of_the_highest_filled_state_percent": {"Ag 4d": 48, "Cl 3p": 44, "the rest": 8}, "shares_of_the_lowest_empty_state_percent": {"Cl 3p": 48, "Se 4p": 46, "the rest": 6}}, "structure": {"cell": {"a": 9.844, "b": 13.353, "c": 6.331, "beta": 117.16}, "sites": [["Ag", "4a", 0, 0, 0], ["Se", "4e", 0, 0.413, 0.25], ["Cl", "4e", 0, 0.8673, 0.25], ["Cl", "8f", 0.1471, 0.3067, 0.1981], ["Cl", "8f", 0.1745, 0.4286, 0.6735]], "relaxed_in": "r²SCAN+rVV10", "starting_structure": "a calculated one from the Alexandria database"}, "ground_state": {"method": "r²SCAN+rVV10", "program": "our DFT code", "energy_above_hull_meV_per_atom": 66, "magnetic_order": "none"}, "notes_on_the_results": {"notes": ["Part of Se 4p lies far down, among the s bands, which pull its lower mark down to −14.5 eV, and can pull its centre too, which comes out at −6.90 eV, so neither is given as a value.", "The remaining notes are on the crystal's structure and ground state.", "Another structure of this formula, one from Alexandria in space group P-1, lies 7 meV per atom below the crystal."]}, "run_times": {"this_property": ["Our DFT code, r²SCAN+rVV10 single point with density of states (14 atoms, 80 k-points, 640-point k-mesh for the density of states): 46 s on 16 vCPUs (Intel Xeon)."]}}